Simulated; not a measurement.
{"fragment": "Mo((CH3)3CN)(N(CH3)2)", "formula": "MoC6H15N2", "face": "tetragonal MoSi₂(112)", "about": "Part of a network of reactions for the thermal atomic layer deposition of MoSi2 on itself. The slab was cut from the crystal at rev-vdW-DF2's lattice (a = 3.215, c = 7.867 Å), and is 8.3 Å thick, with its lowest 57% of atoms held and Si outermost. In rev-vdW-DF2 it had the lowest surface energy of 19 endings of 9 low-index faces that aren't polar, each in its smallest cell, at chemical potentials midway between those of the film's equilibria with its two neighbouring solids. In rev-vdW-DF2's tests of this slab with Cl, CO and an adatom, a finer k-mesh than the energies' moved an energy of adsorption by up to 0.02 eV (1.8%), a wider cell (where the site was the same) by 0.03 eV (2.3%), and more held layers by 0.09 eV (7.4%), where the percentages are of those energies' mean size. Its outer atoms shift off their symmetric places, in patterns that lie within 0.02 eV a cell of one another. The film is taken to be this form of the crystal, though it may grow in another, or be amorphous.", "method": "Plane-wave PAW DFT. rev-vdW-DF2 made the structures and vibrations, from starts that learned potentials proposed, and r²SCAN+rVV10, optB88-vdW and RPBE are single points on those structures. optB88-vdW is close kin to rev-vdW-DF2, so their agreement shows little, and RPBE has no dispersion, so it binds large fragments too weakly. A star marks what is adsorbed. Each fragment is alone in its cell on a clean face, where a film that grows is crowded and rough. Energies are electronic, with no zero-point energy unless they say so. The slab is Mo24Si60, with its lowest 48 atoms held, in a cell of 1.24 nm² by 27.5 Å, with a dipole correction. Its k-mesh is 2×2 shifted for structures and 3×3 for energies, which are extrapolated from a Gaussian smearing of 0.2 eV. Each energy had a search for lower electronic states. rev-vdW-DF2's also tested for a magnet, and the other methods have spin only where it found one. Free molecules and solids were relaxed in rev-vdW-DF2 too, in cells and meshes of their own, and each method has one cutoff for them and the slab. Atoms count as bonded within 1.22 times the sum of their covalent radii plus 0.1 Å, and hollows of different stacking aren't told apart. Wavenumbers are with the slab held still, so by the reduced mass the stretch of a bond to one of its atoms is too low, by up to about half where that atom is much the lighter.", "search": "The learned potential PET-MAD relaxed 64 starts, which were made by docking it at random sites. It then tried 32 changes to the lowest. Another learned potential relaxed 96 more starts. DFT relaxed 4 of the proposed structures.", "known_errors": ["Against 9 binding energies of H, O and small molecules on Ru, Rh and Ir, derived from measurements, the mean absolute error was 0.33 eV (29% of the mean size) in rev-vdW-DF2, 0.49 (43%) in r²SCAN+rVV10, 0.33 (29%) in optB88-vdW and 0.29 (25%) in RPBE. In rev-vdW-DF2, all of them were too strong. RPBE's error is mostly that of NH₃ and two alkanes, which it binds too weakly or not at all. In rev-vdW-DF2, 7 differences between them of over 0.2 eV (0.61 on average) were 25% off, and 100% had the right sign. So rev-vdW-DF2 missed our pass mark (0.2 eV and 25%, with differences under 50% off and 85% right in sign). Trends between faces are barely tested. No measured case had a halogen, a precursor or a large ligand, or was on Mo or a compound.", "In all 26 whole reactions that were checked against tabulated enthalpies (of metal halides, carbonyls and RuO₄), all four methods put the way from the gaseous precursor to the film too far uphill, by a mean 1.6 to 1.9 eV a molecule (47% to 57% of the mean size). Their spread doesn't show this error, and how it's shared among the steps is unknown.", "A random 75 early fragments were searched again, about three times as hard and from another seed. In rev-vdW-DF2 that found a state over 0.1 eV lower (3% of a mean formation energy) in 6 of them, by at most 0.8 eV. The larger ones among them had had about 50 to 65 starts on PET-MAD, where later ones have 112."], "first_starts_that_became_something_else_on_PET-MAD": {"Mo((CH3)3CN)* + N(CH3)2*": 1}, "formation_energy_eV": {"reaction": "Mo(solid) + 6 CH4(g) + 2 NH3(g) → Mo((CH3)3CN)(N(CH3)2)* + 7.5 H2(g)", "rev-vdW-DF2": 2.64, "r²SCAN+rVV10": 2.99, "optB88-vdW": 2.46, "RPBE": 5.19, "range": "2.73 eV, 82% of their mean size (0.53 eV without RPBE)", "signs": "agree"}, "in_rev-vdW-DF2": {"bonded": "Mo to 2 Mo and 5 Si; N to 1 Si (×2)", "bonds_to_the_slab_Å": {"Mo1–Si(s)": [2.52, 2.52, 2.53, 2.54, 2.75], "Mo1–Mo(s)": [3.26, 3.27], "N15–Si(s)": [1.77], "N20–Si(s)": [1.85]}, "own_bonds_Å": {"C2–C6": 1.54, "C6–C7": 1.53, "C6–C11": 1.53, "Mo1–N15": 1.97, "C6–N15": 1.47, "Mo1–N20": 2.26, "C16–N20": 1.48, "N20–C21": 1.48}, "bader_charge_e": -1.12, "bader_charges_e": {"Mo1": 0.66, "C2": 0.03, "C6": 0.37, "C7": 0.01, "C11": 0.01, "N15": -1.46, "C16": 0.3, "N20": -1.36, "C21": 0.29}, "work_function_eV": {"clean": 4.58, "with_it": 3.6}, "d_band_centre_of_the_bonded_atoms_when_clean_eV": -0.28, "largest_move_of_a_slab_atom_Å": 0.21, "poses_and_their_eV_above_it_on_the_structures_mesh": [["Mo to 2 Mo and 5 Si; N to 1 Si (×2)", 0.0], ["Mo to 2 Mo and 5 Si; N to 1 Si", 0.08]], "structure_Å": "Mo1 0.00 0.00 0.80; C2 -2.87 0.78 3.75; H3 -2.60 -0.27 3.90; H4 -3.79 0.82 3.15; H5 -3.06 1.25 4.73; C6 -1.73 1.52 3.01; C7 -0.43 1.46 3.82; H8 -0.15 0.42 4.02; H9 0.39 1.95 3.27; H10 -0.54 1.97 4.79; C11 -2.14 2.99 2.78; H12 -3.03 3.05 2.15; H13 -1.32 3.54 2.29; H14 -2.36 3.47 3.75; N15 -1.52 0.83 1.74; C16 -0.28 -2.62 2.59; H17 -0.58 -2.02 3.46; H18 -1.17 -2.82 1.97; H19 0.12 -3.59 2.93; N20 0.73 -1.89 1.80; C21 1.94 -1.67 2.62; H22 2.34 -2.64 2.98; H23 2.71 -1.17 2.02; H24 1.70 -1.05 3.50; Si(s) 0.07 0.07 -1.73; Mo(s) 2.51 -0.71 -1.15; Mo(s) -0.73 2.51 -1.18; Si(s) -1.52 -1.53 -0.51; Si(s) 1.63 1.59 -0.33; Si(s) 1.05 -2.44 0.06; Si(s) -2.27 0.88 0.14"}, "run_times": ["a search for a fragment's poses with the learned potential PET-MAD (108 atoms): 552 s on 16 vCPUs (AMD EPYC).", "relaxations with a learned potential, and not DFT (108 atoms): 16 s on one shared H100.", "rev-vdW-DF2 relaxation of a slab, 5 runs (84 to 108 atoms): 23 to 401 s each on 16 vCPUs (AMD EPYC).", "rev-vdW-DF2 single point on a slab, with a search for lower electronic states, 4 runs (84 to 108 atoms): 18 to 534 s each on 16 vCPUs (AMD EPYC).", "r²SCAN+rVV10 single point on a slab, with a search for lower electronic states, 2 runs (84 to 108 atoms): 123 to 411 s each on 16 vCPUs (AMD EPYC, Intel Xeon).", "optB88-vdW single point on a slab, with a search for lower electronic states, 2 runs (84 to 108 atoms): 34 to 399 s each on 16 vCPUs (AMD EPYC, Intel Xeon).", "RPBE single point on a slab, with a search for lower electronic states, 2 runs (84 to 108 atoms): 23 to 44 s each on 16 vCPUs (AMD EPYC).", "rev-vdW-DF2 force constants of an adsorbate by finite differences in the DFT code, 4 runs (108 atoms): 436 to 601 s each on 16 vCPUs (AMD EPYC)."]}